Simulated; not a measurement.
{"material": "I4/mmm SrGa₄(112) on P-6m2 TaN(10-10)", "family": "joints between two conductors", "design": {"substrate": "TaN P-6m2", "film": "SrGa4", "fit": 1}, "method": "One abrupt interface between two stoichiometric slabs in vacuum, at 0 K, with the film strained to the substrate. Indices are on the axes of each space group's standard setting. Each crystal was relaxed beforehand in r²SCAN+rVV10 in VASP. The learned potential PET-MAD ranked its faces and endings, and with D3 chose the arrangement, and but for magnetic metals and some other magnets set the film's thinning and inner displacements and each slab's far face, which DFT holds as they are. r²SCAN+rVV10 in our DFT code (PAW, 480 eV, dipole correction) relaxed up to 6 Å on each side of the interface, and the same atoms of each slab alone, for up to three pairs of endings. The values are those of the pair with the highest work of separation less the cost of its two cuts, which is the potential's less what the bare slabs gain in DFT.", "check_against_measurements": {"summary": "The works were compared with published values for 30 pairs. The 6 pairs of solid elements, whose values rest on estimated surface energies, were 0.27 J/m² off (root mean square), but the 24 of a metal on a carbide, nitride or boride, mostly measured as liquid drops and then raised by 28% (the median by which the solid metals' calculated surface energies exceed their liquids' measured surface tensions), were 1.3 J/m² too high on average, and their differences hardly beat predicting none (1.15 against 1.26 J/m²). The work functions of 41 faces, nearly all of elements, were 0.31 eV off, and 0.11 eV too low on average. Works between other compounds, and the distance, are unchecked. About a fifth of the library was added after this comparison: most of its magnets, ordered alloys and semimetals, every crystal of over 24 atoms, and those with Pr, Nd or a noble gas.", "properties": {"work of separation": {"bar": "missed, with an error in a change of 1.18 J/m², against a bar of 0.45 and 1.44 for predicting no change", "least_change_taken_as_resolved": "1.45 J/m²"}, "contact potential": {"bar": "missed, with an error in a change of 0.41 eV, against a bar of 0.30 and 0.82 for predicting no change", "least_change_taken_as_resolved": "0.45 eV"}}}, "warnings": ["Nothing tests how far the two crystals would react in time, or whether this interface could be grown. Other faces, endings or oxygen contents can give very different values."], "caution": "Some of these results are doubtful; see the notes after them.", "substrate": {"formula": "TaN", "space_group": "P-6m2", "lattice_lengths_A": [2.931, 2.931, 2.881], "face": "(10-10)", "cells_in_the_ending": 1, "outer_planes_before_relaxing": "N, Ta at 0.8 Å, N at 2.5 Å", "on_the_relaxed_bare_face": "each element's outermost atom lies at a depth of 0.0 Å for N and 0.6 Å for Ta", "bare_work_function_eV": 5.47}, "film": {"formula": "SrGa4", "space_group": "I4/mmm", "lattice_lengths_A": [4.405, 4.405, 10.643], "face": "(112)", "cells_in_the_ending": 1, "outer_planes_before_relaxing": "Ga, SrGa₂ at 0.6 Å, Ga at 1.3 Å, Ga at 2.7 Å", "on_the_relaxed_bare_face": "each element's outermost atom lies at a depth of 0.0 Å for Ga and 0.4 Å for Sr", "note": "The lattice lengths are the unstrained crystal's, and the bare levels the strained film's.", "bare_work_function_eV": 3.83}, "fit": "2 cells of SrGa₄(112) on 9 of TaN(10-10), with [3-1-1] along [0001], in 76.0 Å² and 140 atoms; the film is strained by +0.4% and −1.5% in the plane and +0.6% along its normal", "values": {"work_of_separation_J_per_m2": 1.37, "shortest_distance_across_A": 2.03, "contact_potential_eV": -1.64}, "standard_errors": {}, "definitions": {"work_of_separation_J_per_m2": "The energy to part the interface into two relaxed slabs, with the film still strained.", "shortest_distance_across_A": "The shortest distance between an atom of the substrate and one of the film.", "contact_potential_eV": "The film's work function less the substrate's, on the bare faces that join."}, "search": ["the learned potential PET-MAD, with D3's dispersion, relaxed 32 placings, and has a work of separation of 1.21 J/m² for this one", "TaN ends, before relaxing and in one cell of its face, in N, Ta at 0.8 Å, N at 2.5 Å", "SrGa₄ ends, before relaxing and in one cell of its face, in Ga, SrGa₂ at 0.6 Å, Ga at 1.3 Å, Ga at 2.7 Å"], "other_endings": [], "bonding": "shortest distance across 2.03 Å (Ga–N, the film's atom first); contacts within 1.17 times their covalent radii and 0.7 Å of both atoms' shortest: Ga–N 6.6 per nm² at 2.03–2.13 Å, Sr–N 3.9 per nm² at 2.76–3.06 Å", "structure": {"cell_A": [[8.642, 0.0, 0.0], [0.0, 8.792, 0.0], [0.0, 0.0, 38.4]], "symbols": "Ta N Ta N Ta N Ta N Ta N Ta N Ta N Ta N Ta N Ta N Ta N Ta N Ta N Ta N Ta N Ta N Ta N Ta N Ta N Ta N Ta N Ta N Ta N Ta N Ta N Ta N Ta N Ta N Ta N Ta N Ta N Ta N Ta N Ta N Ta N Ta N Ta N Ta N Ta N Ta N Ta N Ta N Ta N Ta N Ta N Ga Sr Ga Ga Ga Ga Sr Ga Ga Ga Ga Sr Ga Ga Ga Ga Sr Ga Ga Ga Ga Sr Ga Ga Ga Ga Sr Ga Ga Ga Ga Sr Ga Ga Ga Ga Sr Ga Ga Ga Ga Sr Ga Ga Ga Ga Sr Ga Ga Ga", "substrate_atoms": 90, "positions_from_the_learned_potential_A": [[0.0, 2.93, 6.86], [1.44, 1.47, 7.7], [0.0, 1.47, 9.38], [1.44, 8.79, 10.23], [0.0, 2.93, 11.91], [1.44, 1.47, 12.76], [0.0, 1.47, 14.46], [1.44, 8.79, 15.28], [8.63, 8.79, 16.99], [1.45, 1.46, 17.7], [0.0, 5.86, 6.86], [1.44, 4.4, 7.7], [0.0, 4.4, 9.38], [1.44, 2.93, 10.23], [0.0, 5.86, 11.91], [1.44, 4.4, 12.76], [8.64, 4.4, 14.48], [1.43, 2.93, 15.29], [0.0, 2.93, 17.07], [1.46, 4.41, 17.72], [0.0, 0.0, 6.86], [1.44, 7.33, 7.7], [0.0, 7.33, 9.38], [1.44, 5.86, 10.23], [0.0, 8.79, 11.91], [1.44, 7.33, 12.76], [0.0, 7.32, 14.46], [1.43, 5.86, 15.29], [8.64, 5.86, 17.07], [1.46, 7.35, 17.74], [2.88, 2.93, 6.86], [4.32, 1.47, 7.7], [2.88, 1.47, 9.38], [4.32, 8.79, 10.23], [2.88, 2.93, 11.91], [4.32, 1.47, 12.76], [2.88, 1.47, 14.45], [4.32, 8.79, 15.27], [2.89, 0.01, 16.98], [4.31, 1.46, 17.64], [2.88, 5.86, 6.86], [4.32, 4.4, 7.7], [2.88, 4.4, 9.38], [4.32, 2.93, 10.23], [2.88, 5.86, 11.91], [4.32, 4.4, 12.76], [2.88, 4.4, 14.45], [4.32, 2.94, 15.28], [2.87, 2.95, 17.01], [4.29, 4.41, 17.72], [2.88, 0.0, 6.86], [4.32, 7.33, 7.7], [2.88, 7.33, 9.38], [4.32, 5.86, 10.23], [2.88, 8.79, 11.91], [4.32, 7.33, 12.76], [2.88, 7.33, 14.45], [4.33, 5.86, 15.29], [2.88, 5.85, 16.99], [4.32, 7.34, 17.69], [5.76, 2.93, 6.86], [7.2, 1.47, 7.7], [5.76, 1.47, 9.38], [7.2, 8.79, 10.23], [5.76, 2.93, 11.91], [7.2, 1.47, 12.76], [5.76, 1.47, 14.45], [7.2, 8.79, 15.27], [5.78, 8.78, 17.01], [7.21, 1.43, 17.72], [5.76, 5.86, 6.86], [7.2, 4.4, 7.7], [5.76, 4.4, 9.38], [7.2, 2.93, 10.23], [5.76, 5.86, 11.91], [7.2, 4.4, 12.76], [5.76, 4.4, 14.47], [7.21, 2.93, 15.3], [5.75, 2.91, 17.03], [7.17, 4.37, 17.76], [5.76, 0.0, 6.86], [7.2, 7.33, 7.7], [5.76, 7.33, 9.38], [7.2, 5.86, 10.23], [5.76, 8.79, 11.91], [7.2, 7.33, 12.76], [5.77, 7.32, 14.46], [7.2, 5.85, 15.32], [5.76, 5.86, 17.07], [7.22, 7.35, 17.72], [4.23, 1.4, 31.54], [7.29, 0.13, 31.16], [4.21, 7.69, 31.15], [1.75, 1.39, 31.12], [1.65, 7.58, 30.76], [1.21, 2.75, 28.9], [4.15, 1.34, 28.3], [0.99, 0.19, 28.48], [3.01, 6.91, 28.46], [2.81, 4.36, 27.8], [2.27, 8.24, 26.3], [0.89, 2.41, 25.68], [1.99, 5.71, 25.69], [8.43, 7.9, 25.67], [3.82, 0.97, 25.05], [7.63, 0.49, 23.54], [1.97, 7.9, 22.92], [3.22, 2.29, 22.84], [5.09, 0.37, 22.81], [0.7, 2.05, 22.5], [4.4, 1.56, 19.74], [3.2, 4.57, 20.16], [4.37, 7.74, 19.79], [1.82, 1.52, 19.78], [1.74, 7.65, 19.73], [8.55, 5.8, 31.54], [2.97, 4.53, 31.16], [8.53, 3.29, 31.15], [6.07, 5.79, 31.12], [5.97, 3.18, 30.76], [5.53, 7.15, 28.9], [8.47, 5.74, 28.3], [5.31, 4.59, 28.48], [7.33, 2.51, 28.46], [7.13, 8.75, 27.8], [6.59, 3.84, 26.3], [5.21, 6.8, 25.68], [6.31, 1.31, 25.69], [4.11, 3.5, 25.67], [8.14, 5.36, 25.05], [3.33, 4.88, 23.55], [6.3, 3.5, 22.89], [7.42, 6.76, 22.95], [0.85, 4.62, 22.94], [4.88, 6.6, 22.49], [0.1, 5.98, 20.76], [7.36, 0.35, 20.17], [0.17, 3.41, 20.47], [6.22, 6.06, 20.43], [6.49, 3.72, 19.64]], "relaxed_positions_A": [[0.0, 2.93, 6.86], [1.44, 1.47, 7.7], [0.0, 1.47, 9.38], [1.44, 8.79, 10.23], [0.0, 2.93, 11.91], [1.44, 1.47, 12.76], [0.0, 1.47, 14.46], [1.44, 8.79, 15.29], [8.63, 8.79, 16.98], [1.45, 1.47, 17.67], [0.0, 5.86, 6.86], [1.44, 4.4, 7.7], [0.0, 4.4, 9.38], [1.44, 2.93, 10.23], [0.0, 5.86, 11.91], [1.44, 4.4, 12.76], [8.64, 4.4, 14.47], [1.43, 2.94, 15.3], [0.0, 2.93, 17.05], [1.47, 4.42, 17.69], [0.0, 0.0, 6.86], [1.44, 7.33, 7.7], [0.0, 7.33, 9.38], [1.44, 5.86, 10.23], [0.0, 8.79, 11.91], [1.44, 7.33, 12.76], [0.0, 7.32, 14.46], [1.43, 5.87, 15.31], [8.64, 5.86, 17.05], [1.46, 7.35, 17.72], [2.88, 2.93, 6.86], [4.32, 1.47, 7.7], [2.88, 1.47, 9.38], [4.32, 8.79, 10.23], [2.88, 2.93, 11.91], [4.32, 1.47, 12.76], [2.88, 1.47, 14.44], [4.32, 8.79, 15.28], [2.89, 0.01, 16.96], [4.32, 1.46, 17.62], [2.88, 5.86, 6.86], [4.32, 4.4, 7.7], [2.88, 4.4, 9.38], [4.32, 2.93, 10.23], [2.88, 5.86, 11.91], [4.32, 4.4, 12.76], [2.88, 4.4, 14.45], [4.32, 2.94, 15.29], [2.88, 2.95, 16.99], [4.28, 4.41, 17.69], [2.88, 0.0, 6.86], [4.32, 7.33, 7.7], [2.88, 7.33, 9.38], [4.32, 5.86, 10.23], [2.88, 8.79, 11.91], [4.32, 7.33, 12.76], [2.88, 7.33, 14.45], [4.33, 5.86, 15.3], [2.88, 5.85, 16.98], [4.33, 7.34, 17.66], [5.76, 2.93, 6.86], [7.2, 1.47, 7.7], [5.76, 1.47, 9.38], [7.2, 8.79, 10.23], [5.76, 2.93, 11.91], [7.2, 1.47, 12.76], [5.76, 1.47, 14.45], [7.21, 8.79, 15.29], [5.79, 8.79, 16.99], [7.22, 1.43, 17.7], [5.76, 5.86, 6.86], [7.2, 4.4, 7.7], [5.76, 4.4, 9.38], [7.2, 2.93, 10.23], [5.76, 5.86, 11.91], [7.2, 4.4, 12.76], [5.76, 4.4, 14.47], [7.21, 2.93, 15.32], [5.75, 2.92, 17.01], [7.17, 4.37, 17.75], [5.76, 0.0, 6.86], [7.2, 7.33, 7.7], [5.76, 7.33, 9.38], [7.2, 5.86, 10.23], [5.76, 8.79, 11.91], [7.2, 7.33, 12.76], [5.76, 7.32, 14.46], [7.2, 5.85, 15.33], [5.76, 5.86, 17.04], [7.22, 7.36, 17.69], [4.2, 1.35, 31.72], [7.26, 0.08, 31.34], [4.17, 7.64, 31.33], [1.71, 1.34, 31.3], [1.62, 7.53, 30.94], [1.17, 2.7, 29.08], [4.12, 1.29, 28.48], [0.95, 0.14, 28.66], [2.97, 6.86, 28.64], [2.78, 4.3, 27.99], [2.24, 8.19, 26.49], [0.85, 2.36, 25.86], [1.95, 5.66, 25.88], [8.4, 7.85, 25.85], [3.79, 0.92, 25.24], [7.59, 0.45, 23.7], [1.94, 7.85, 23.1], [3.19, 2.23, 23.03], [5.05, 0.3, 23.02], [0.67, 2.02, 22.66], [4.4, 1.55, 19.65], [3.19, 4.53, 20.23], [4.38, 7.68, 19.7], [1.78, 1.52, 19.71], [1.74, 7.64, 19.72], [8.52, 5.75, 31.72], [2.93, 4.48, 31.34], [8.5, 3.24, 31.33], [6.03, 5.74, 31.3], [5.94, 3.13, 30.94], [5.5, 7.1, 29.08], [8.44, 5.69, 28.48], [5.28, 4.54, 28.66], [7.29, 2.46, 28.64], [7.1, 8.7, 27.99], [6.56, 3.79, 26.49], [5.17, 6.75, 25.86], [6.28, 1.26, 25.88], [4.08, 3.45, 25.85], [8.11, 5.31, 25.24], [3.3, 4.82, 23.7], [6.29, 3.48, 23.05], [7.4, 6.71, 23.06], [0.82, 4.6, 23.04], [4.86, 6.54, 22.66], [0.08, 5.95, 20.83], [7.33, 0.33, 20.29], [0.17, 3.32, 20.58], [6.13, 6.05, 20.57], [6.55, 3.75, 19.7]], "largest_force_eV_per_A": 0.034}, "notes_on_the_results": {"warnings": ["The joined cell has rearranged, moving an atom of Ga in SrGa₄ by 1.4 Å, and another search could end elsewhere."]}, "run_times": ["structure search with the learned potential PET-MAD and D3 (140 atoms): 228 s on 16 vCPUs (AMD EPYC).", "r²SCAN+rVV10 relaxation of a slab in our DFT code, 3 runs (50 to 140 atoms): 30 to 258 s each on 16 vCPUs (AMD EPYC).", "r²SCAN+rVV10 single point of a slab in our DFT code, 3 runs (50 to 140 atoms): 55 to 284 s each on 16 vCPUs (AMD EPYC)."]}